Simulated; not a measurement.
{"formula": "Mg8RuCu2", "space_group": "Immm", "property": "Mössbauer parameters", "of": {"nucleus": "99Ru"}, "method": {"name": "r²SCAN", "program": "dft", "known_error": "In our tests its isomer shifts missed 11 measured ones by 0.06 mm/s on average, of a range of 1.9."}, "notes": ["The parameters are for atoms at rest. Velocities are for the γ ray of 89.4 keV. The coupling is eQVzz, for the excited level's tabulated quadrupole moment Q of +231 mb (Stone, IAEA, INDC(NDS)-0833, 2021).", "The isomer shift is against Ru metal, from the density at the nucleus by a straight line that is fitted to the measured shifts of 11 sites. Four of those are complex ions, which we calculated in salts of our own choice. We haven't compared this nucleus's calculated couplings with measured ones."], "caution": "Some of these results are doubtful; see the notes after them.", "structure": {"cell": {"a": 4.408, "b": 7.427, "c": 12.12}, "sites": [["Mg", "4g", 0, 0.3065, 0], ["Mg", "4i", 0, 0, 0.1393], ["Mg", "8l", 0, 0.2196, 0.3463], ["Ru", "2b", 0, 0.5, 0.5], ["Cu", "4j", 0.5, 0, 0.2983]], "relaxed_in": "r²SCAN", "starting_structure": "a calculated one from the Alexandria database"}, "values": {"sites": {"Ru": {"isomer_shift_mm_per_s": -0.45, "quadrupole_coupling_mm_per_s": -0.37, "Vzz_1e21_V_per_m2": -4.82, "asymmetry": 0.54, "Vzz_axis": "along b"}}}, "ground_state": {"method": "r²SCAN", "program": "dft", "energy_above_hull_meV_per_atom": 71, "magnetic_order": "none"}, "notes_on_the_results": {"notes": ["At Ru, a coarser mesh of k-points changes the quadrupole coupling by 0.02 mm/s.", "By Löwdin's projections, Ru's d orbitals hold 8.26 electrons, and dxy + dx²−y² − (dxz + dyz)/2 − dz² is +0.03, with z along the axis of Vzz. These counts move charge from anions to cations, so they compare only between sites with like neighbours, and to about 0.03 electron. A positive imbalance makes Vzz more positive, but uneven p orbitals, which aren't counted, often outweigh it.", "The remaining notes are on the crystal's structure and ground state.", "The crystal's relaxation moved far from the starting structure.", "The crystal's relaxation began in space group C2/m with 11 atoms in the primitive cell, and ended within 0.03 Å of the higher symmetry of space group Immm."]}, "run_times": {"this_property": ["r²SCAN single point with electric field gradients, 2 runs (11 atoms): 29 s (480 k-points) and 38 s (960 k-points) on 16 vCPUs (Intel Xeon).", "r²SCAN single point (11 atoms, 432 k-points): 25 s on 16 vCPUs (Intel Xeon).", "Together these used 25 vCPU-minutes."]}}